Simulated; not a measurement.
{"material": "amorphous Ni₈₀Ta₉P₆Al₅", "nominal_atomic_percent": {"Al": 5.0, "Ni": 80.0, "P": 6.0, "Ta": 9.0}, "how_its_cells_were_made": "The learned potential PET-MAD-S 1.6 cooled 6 melts of about 100 atoms (starting temperature 2000 to 2300 K) at 22 to 69 K/ps, with its pressure corrected to DFT's, to 45% of their starting temperature, and then to 300 K in a few ps. VASP, in r²SCAN at one k-point, with collinear spin from a ferromagnetic start, then relaxed each glass's atoms and volume at 0 K. So fast a quench leaves more disorder than a real glass has, and the composition may really crystallise or unmix.", "cell": "Number 5 of 6. One cell's values scatter about the glass's.", "atoms_in_the_cell": {"Al": 5, "Ni": 80, "P": 6, "Ta": 9}, "structure": {"method": "A learned potential's quench, relaxed in r²SCAN by VASP.", "cubic_cell_side_angstrom": 10.439, "positions_angstrom": {"Al": [[7.95, 6.61, 0.67], [4.64, 7.08, 4.26], [4.32, 6.35, 8.55], [0.28, 0.04, 1.86], [6.44, 4.98, 4.24]], "Ni": [[4.17, 3.35, 0.89], [3.38, 0.08, 9.67], [6.1, 0.13, 10.11], [7.94, 0.36, 4.82], [3.97, 1.06, 3.68], [7.68, 8.49, 9.49], [7.77, 2.9, 4.31], [1.66, 3.64, 0.92], [9.08, 4.73, 5.22], [4.44, 5.24, 2.53], [1.16, 2.97, 7.23], [6.88, 8.86, 1.37], [1.01, 8.22, 8.15], [5.58, 10.21, 5.14], [6.84, 2.64, 8.6], [4.67, 2.05, 9.42], [9.62, 10.22, 6.81], [3.18, 9.48, 7.51], [2.21, 1.41, 1.53], [4.52, 0.95, 1.31], [2.03, 10.07, 3.52], [5.61, 3.04, 2.88], [3.06, 1.56, 7.77], [10.27, 10.35, 4.45], [8.99, 8.48, 5.02], [1.21, 1.83, 3.8], [6.98, 4.19, 6.54], [7.98, 2.97, 1.92], [6.67, 6.86, 8.05], [7.74, 1.72, 6.7], [0.22, 8.38, 3.02], [8.3, 0.6, 0.77], [3.1, 8.09, 9.7], [9.29, 1.54, 3.08], [3.35, 5.57, 0.35], [5.13, 5.79, 6.4], [8.61, 9.66, 2.82], [9.78, 6.5, 9.41], [1.6, 0.5, 5.87], [1.22, 4.09, 4.94], [9.28, 4.53, 0.57], [1.55, 1.81, 9.7], [8.44, 7.37, 3.06], [8.23, 5.12, 2.83], [1.91, 5.56, 2.54], [10.22, 2.2, 0.87], [7.68, 4.88, 9.25], [9.47, 8.61, 0.76], [2.85, 7.21, 6.91], [2.42, 7.79, 3.26], [3.99, 7.39, 1.66], [4.79, 3.41, 7.31], [10.11, 6.36, 1.86], [1.12, 0.2, 8.1], [6.42, 4.74, 1.17], [1.88, 6.12, 8.89], [2.81, 9.54, 1.4], [4.24, 4.38, 4.84], [5.45, 0.65, 7.55], [1.49, 7.6, 0.97], [5.15, 8.11, 6.46], [9.24, 7.75, 7.33], [0.36, 4.06, 9.21], [2.9, 4.78, 6.82], [5.68, 6.92, 10.43], [0.06, 6.37, 4.29], [7.94, 0.33, 8.67], [6.73, 8.57, 4.11], [5.27, 8.79, 8.74], [9.18, 3.72, 7.5], [2.97, 2.53, 5.53], [7.38, 6.75, 5.67], [5.35, 4.44, 9.51], [1.07, 9.68, 10.21], [2.41, 6.15, 4.88], [6.23, 6.82, 2.48], [4.76, 9.31, 2.9], [9.79, 1.76, 8.58], [3.39, 8.97, 5.11], [6.34, 2.35, 0.51]], "P": [[4.79, 9.07, 0.52], [9.66, 9.31, 9.01], [0.97, 5.57, 0.33], [8.43, 2.71, 10.08], [8.42, 5.75, 7.38], [3.78, 0.52, 5.99]], "Ta": [[7.23, 9.27, 6.83], [9.9, 2.17, 5.59], [0.53, 5.62, 6.87], [10.31, 3.88, 2.9], [2.99, 3.3, 3.05], [6.61, 0.73, 2.72], [0.99, 8.42, 5.6], [5.65, 2.26, 5.33], [2.9, 3.76, 9.08]]}}, "density": {"method": "The volume that VASP's r²SCAN gave after the learned potential's quench.", "known_error": "Against 31 measured amorphous metals it was 3% high on average, and its root-mean-square error in a change was 9%.", "g_per_cm3": 9.7}}